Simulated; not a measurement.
{"material": "amorphous Hf₀.₆Ga₀.₄O₁.₈ on GaN", "family": "amorphous insulators on GaN and silicon carbide", "design": {"channel": "GaN", "host": "Hf", "guest": "Ga", "share": 0.4, "nitrogen": 0}, "what": "one periodic stack of amorphous Hf₀.₆Ga₀.₄O₁.₈ and GaN(0001), with two interfaces", "formula": "Ga136Hf24H18N120O81", "method": "Quenched from the melt with the learned potential PET-MAD, and partly relaxed in r²SCAN with the channel's inner planes held. The barriers use this stack's line-up, HSE06 edges for the channel, and dielectric-dependent PBE0 edges for the vibrating glass. The channel is two mirrored halves, whose backs are capped with hydrogen and face each other across a gap.", "check_against_measurements": {"summary": "Barriers for holes were compared with 18 photoemission values from three groups, mostly of simple oxides on GaN. A change of insulator within one group's values was 0.63 eV off, against 1.03 eV for predicting no change, but among the metal oxides alone it was hardly better than predicting no change. Barriers for electrons failed the same check (1.6 eV off, no better than no change), and oxynitrides, the interface's own dipole and the other properties are unchecked.", "properties": {"barrier for holes": {"bar": "missed, with an error in a change of 0.63 eV, where 0.5 was allowed and predicting no change gives 1.03", "least_change_taken_as_resolved": "0.65 eV"}}, "failed": {"barrier for electrons": "an error in a change of 1.63 eV, against a bar of 0.50 and 1.60 for predicting no change"}}, "caveats": ["The hybrid's gaps of these glasses can miss those of real films by about 2 eV either way. Silica's is 9.9 eV against a measured 8.9 (Afanas'ev and Stesmans, 2000), and MgO's barriers on GaN are 2.3 eV for holes and 0.1 for electrons, against a measured 1.2 and 2.8 (Supardan and colleagues, 2019)."], "caution": "Some of these results are doubtful; see the notes after them.", "against_photoemission": "This very pair wasn't compared. In the check's HfO₂ on GaN, the barrier for holes is 0.31 eV above the median of 2 series of measurements (whose values span 1.3 eV). This design may miss by another amount.", "quench_ps": 13.8, "barriers_ev": {"electrons": 1.661, "holes": 0.958}, "r2scan_gap_at_one_k_point_ev": 2.199, "largest_force_left_ev_angstrom": 0.084, "structure_from_learned_potential": {"lattice_angstrom": [[9.567, 5.524, 0.0], [-9.567, 5.524, 0.0], [0.0, 0.0, 46.702]], "sites_fractional": [["Ga", 0.9947, 0.4978, 0.5995], ["Ga", 0.1624, 0.8304, 0.6014], ["Ga", 0.998, 0.9945, 0.5996], ["Ga", 0.1544, 0.3235, 0.6017], ["Ga", 0.3247, 0.6593, 0.6001], ["Ga", 0.3274, 0.1634, 0.6002], ["Ga", 0.4983, 0.4983, 0.601], ["Ga", 0.6563, 0.8302, 0.6], ["Ga", 0.4952, 0.9962, 0.601], ["Ga", 0.6592, 0.3254, 0.6014], ["Ga", 0.8282, 0.6644, 0.5999], ["Ga", 0.8268, 0.1614, 0.6005], ["N", 0.1619, 0.665, 0.5865], ["N", 0.3288, 0.9968, 0.5876], ["N", 0.1624, 0.1641, 0.5865], ["N", 0.327, 0.4919, 0.5883], ["N", 0.4901, 0.8281, 0.5864], ["N", 0.4956, 0.3306, 0.5874], ["N", 0.6623, 0.6654, 0.5868], ["N", 0.8286, 0.9945, 0.5874], ["N", 0.6616, 0.1619, 0.5869], ["N", 0.8251, 0.4945, 0.5877], ["N", 0.9962, 0.8283, 0.5864], ["N", 0.9917, 0.3293, 0.5867], ["Ga", 0.1664, 0.6671, 0.545], ["Ga", 0.3328, 0.9994, 0.5455], ["Ga", 0.1665, 0.167, 0.545], ["Ga", 0.3325, 0.4986, 0.5457], ["Ga", 0.4987, 0.8329, 0.5449], ["Ga", 0.4997, 0.3331, 0.5454], ["Ga", 0.6662, 0.6666, 0.5451], ["Ga", 0.8328, 0.9994, 0.5453], ["Ga", 0.6661, 0.1662, 0.5452], ["Ga", 0.8321, 0.499, 0.5454], ["Ga", 1.0, 0.8327, 0.5449], ["Ga", 0.9991, 0.3328, 0.5451], ["N", 0.0, 0.5, 0.5315], ["N", 0.1667, 0.8333, 0.5315], ["N", 0.0, 0.0, 0.5315], ["N", 0.1667, 0.3333, 0.5315], ["N", 0.3333, 0.6667, 0.5315], ["N", 0.3333, 0.1667, 0.5315], ["N", 0.5, 0.5, 0.5315], ["N", 0.6667, 0.8333, 0.5315], ["N", 0.5, 0.0, 0.5315], ["N", 0.6667, 0.3333, 0.5315], ["N", 0.8333, 0.6667, 0.5315], ["N", 0.8333, 0.1667, 0.5315], ["Ga", 0.0, 0.5, 0.4896], ["Ga", 0.1667, 0.8333, 0.4896], ["Ga", 0.0, 0.0, 0.4896], ["Ga", 0.1667, 0.3333, 0.4896], ["Ga", 0.3333, 0.6667, 0.4896], ["Ga", 0.3333, 0.1667, 0.4896], ["Ga", 0.5, 0.5, 0.4896], ["Ga", 0.6667, 0.8333, 0.4896], ["Ga", 0.5, 0.0, 0.4896], ["Ga", 0.6667, 0.3333, 0.4896], ["Ga", 0.8333, 0.6667, 0.4896], ["Ga", 0.8333, 0.1667, 0.4896], ["N", 0.1667, 0.6667, 0.4758], ["N", 0.3333, 1.0, 0.4758], ["N", 0.1667, 0.1667, 0.4758], ["N", 0.3333, 0.5, 0.4758], ["N", 0.5, 0.8333, 0.4758], ["N", 0.5, 0.3333, 0.4758], ["N", 0.6667, 0.6667, 0.4758], ["N", 0.8333, 1.0, 0.4758], ["N", 0.6667, 0.1667, 0.4758], ["N", 0.8333, 0.5, 0.4758], ["N", 0.0, 0.8333, 0.4758], ["N", 1.0, 0.3333, 0.4758], ["Ga", 0.1667, 0.6667, 0.4339], ["Ga", 0.3333, 1.0, 0.4339], ["Ga", 0.1667, 0.1667, 0.4339], ["Ga", 0.3333, 0.5, 0.4339], ["Ga", 0.5, 0.8333, 0.4339], ["Ga", 0.5, 0.3333, 0.4339], ["Ga", 0.6667, 0.6667, 0.4339], ["Ga", 0.8333, 1.0, 0.4339], ["Ga", 0.6667, 0.1667, 0.4339], ["Ga", 0.8333, 0.5, 0.4339], ["Ga", 0.0, 0.8333, 0.4339], ["Ga", 1.0, 0.3333, 0.4339], ["N", 0.0, 0.5, 0.4202], ["N", 0.1667, 0.8333, 0.4202], ["N", 0.0, 0.0, 0.4202], ["N", 0.1667, 0.3333, 0.4202], ["N", 0.3333, 0.6667, 0.4202], ["N", 0.3333, 0.1667, 0.4202], ["N", 0.5, 0.5, 0.4202], ["N", 0.6667, 0.8333, 0.4202], ["N", 0.5, 0.0, 0.4202], ["N", 0.6667, 0.3333, 0.4202], ["N", 0.8333, 0.6667, 0.4202], ["N", 0.8333, 0.1667, 0.4202], ["Ga", 0.0, 0.5, 0.3783], ["Ga", 0.1667, 0.8333, 0.3783], ["Ga", 0.0, 0.0, 0.3783], ["Ga", 0.1667, 0.3333, 0.3783], ["Ga", 0.3333, 0.6667, 0.3783], ["Ga", 0.3333, 0.1667, 0.3783], ["Ga", 0.5, 0.5, 0.3783], ["Ga", 0.6667, 0.8333, 0.3783], ["Ga", 0.5, 0.0, 0.3783], ["Ga", 0.6667, 0.3333, 0.3783], ["Ga", 0.8333, 0.6667, 0.3783], ["Ga", 0.8333, 0.1667, 0.3783], ["N", 0.1667, 0.6667, 0.3646], ["N", 0.3333, 1.0, 0.3646], ["N", 0.1667, 0.1667, 0.3646], ["N", 0.3333, 0.5, 0.3646], ["N", 0.5, 0.8333, 0.3646], ["N", 0.5, 0.3333, 0.3646], ["N", 0.6667, 0.6667, 0.3646], ["N", 0.8333, 1.0, 0.3646], ["N", 0.6667, 0.1667, 0.3646], ["N", 0.8333, 0.5, 0.3646], ["N", 0.0, 0.8333, 0.3646], ["N", 1.0, 0.3333, 0.3646], ["H", 0.3333, 1.0, 0.3428], ["H", 0.1667, 0.1667, 0.3428], ["H", 0.3333, 0.5, 0.3428], ["H", 0.5, 0.8333, 0.3428], ["H", 0.6667, 0.6667, 0.3428], ["H", 0.6667, 0.1667, 0.3428], ["H", 0.8333, 0.5, 0.3428], ["H", 0.0, 0.8333, 0.3428], ["H", 1.0, 0.3333, 0.3428], ["Ga", 0.003, 0.5006, 0.9998], ["Ga", 0.1652, 0.8344, 0.9987], ["Ga", 0.9999, 0.0064, 0.0008], ["Ga", 0.1659, 0.3336, 0.0001], ["Ga", 0.3328, 0.6708, 0.0026], ["Ga", 0.3317, 0.1683, 0.9979], ["Ga", 0.5, 0.4973, 0.0013], ["Ga", 0.6662, 0.8361, 0.9971], ["Ga", 0.502, 0.0019, 0.999], ["Ga", 0.6657, 0.3295, 0.9993], ["Ga", 0.8336, 0.6687, 0.0065], ["Ga", 0.8322, 0.1654, 0.9983], ["N", 0.1648, 0.6685, 0.0146], ["N", 0.3321, 0.0018, 0.0123], ["N", 0.1686, 0.1697, 0.0142], ["N", 0.334, 0.5011, 0.0139], ["N", 0.5022, 0.8343, 0.0138], ["N", 0.5004, 0.3313, 0.0137], ["N", 0.6654, 0.6677, 0.0132], ["N", 0.8303, 0.0001, 0.0136], ["N", 0.6701, 0.1687, 0.0138], ["N", 0.8333, 0.5001, 0.0128], ["N", 0.9996, 0.8376, 0.0136], ["N", 0.9981, 0.3311, 0.0133], ["Ga", 0.1662, 0.667, 0.0558], ["Ga", 0.3338, 0.0008, 0.0545], ["Ga", 0.1679, 0.1676, 0.0556], ["Ga", 0.3328, 0.4996, 0.0558], ["Ga", 0.5012, 0.8343, 0.0554], ["Ga", 0.4997, 0.332, 0.0553], ["Ga", 0.665, 0.6676, 0.056], ["Ga", 0.8323, 0.0002, 0.0551], ["Ga", 0.6674, 0.1665, 0.0553], ["Ga", 0.8332, 0.4981, 0.0559], ["Ga", 0.002, 0.8357, 0.0561], ["Ga", 0.9994, 0.3321, 0.0552], ["N", 0.0, 0.5, 0.0693], ["N", 0.1667, 0.8333, 0.0693], ["N", 0.0, 0.0, 0.0693], ["N", 0.1667, 0.3333, 0.0693], ["N", 0.3333, 0.6667, 0.0693], ["N", 0.3333, 0.1667, 0.0693], ["N", 0.5, 0.5, 0.0693], ["N", 0.6667, 0.8333, 0.0693], ["N", 0.5, 0.0, 0.0693], ["N", 0.6667, 0.3333, 0.0693], ["N", 0.8333, 0.6667, 0.0693], ["N", 0.8333, 0.1667, 0.0693], ["Ga", 0.0, 0.5, 0.1112], ["Ga", 0.1667, 0.8333, 0.1112], ["Ga", 0.0, 0.0, 0.1112], ["Ga", 0.1667, 0.3333, 0.1112], ["Ga", 0.3333, 0.6667, 0.1112], ["Ga", 0.3333, 0.1667, 0.1112], ["Ga", 0.5, 0.5, 0.1112], ["Ga", 0.6667, 0.8333, 0.1112], ["Ga", 0.5, 0.0, 0.1112], ["Ga", 0.6667, 0.3333, 0.1112], ["Ga", 0.8333, 0.6667, 0.1112], ["Ga", 0.8333, 0.1667, 0.1112], ["N", 0.1667, 0.6667, 0.1249], ["N", 0.3333, 1.0, 0.1249], ["N", 0.1667, 0.1667, 0.1249], ["N", 0.3333, 0.5, 0.1249], ["N", 0.5, 0.8333, 0.1249], ["N", 0.5, 0.3333, 0.1249], ["N", 0.6667, 0.6667, 0.1249], ["N", 0.8333, 1.0, 0.1249], ["N", 0.6667, 0.1667, 0.1249], ["N", 0.8333, 0.5, 0.1249], ["N", 0.0, 0.8333, 0.1249], ["N", 1.0, 0.3333, 0.1249], ["Ga", 0.1667, 0.6667, 0.1668], ["Ga", 0.3333, 1.0, 0.1668], ["Ga", 0.1667, 0.1667, 0.1668], ["Ga", 0.3333, 0.5, 0.1668], ["Ga", 0.5, 0.8333, 0.1668], ["Ga", 0.5, 0.3333, 0.1668], ["Ga", 0.6667, 0.6667, 0.1668], ["Ga", 0.8333, 1.0, 0.1668], ["Ga", 0.6667, 0.1667, 0.1668], ["Ga", 0.8333, 0.5, 0.1668], ["Ga", 0.0, 0.8333, 0.1668], ["Ga", 1.0, 0.3333, 0.1668], ["N", 0.0, 0.5, 0.1805], ["N", 0.1667, 0.8333, 0.1805], ["N", 0.0, 0.0, 0.1805], ["N", 0.1667, 0.3333, 0.1805], ["N", 0.3333, 0.6667, 0.1805], ["N", 0.3333, 0.1667, 0.1805], ["N", 0.5, 0.5, 0.1805], ["N", 0.6667, 0.8333, 0.1805], ["N", 0.5, 0.0, 0.1805], ["N", 0.6667, 0.3333, 0.1805], ["N", 0.8333, 0.6667, 0.1805], ["N", 0.8333, 0.1667, 0.1805], ["Ga", 0.0, 0.5, 0.2224], ["Ga", 0.1667, 0.8333, 0.2224], ["Ga", 0.0, 0.0, 0.2224], ["Ga", 0.1667, 0.3333, 0.2224], ["Ga", 0.3333, 0.6667, 0.2224], ["Ga", 0.3333, 0.1667, 0.2224], ["Ga", 0.5, 0.5, 0.2224], ["Ga", 0.6667, 0.8333, 0.2224], ["Ga", 0.5, 0.0, 0.2224], ["Ga", 0.6667, 0.3333, 0.2224], ["Ga", 0.8333, 0.6667, 0.2224], ["Ga", 0.8333, 0.1667, 0.2224], ["N", 0.1667, 0.6667, 0.2362], ["N", 0.3333, 1.0, 0.2362], ["N", 0.1667, 0.1667, 0.2362], ["N", 0.3333, 0.5, 0.2362], ["N", 0.5, 0.8333, 0.2362], ["N", 0.5, 0.3333, 0.2362], ["N", 0.6667, 0.6667, 0.2362], ["N", 0.8333, 1.0, 0.2362], ["N", 0.6667, 0.1667, 0.2362], ["N", 0.8333, 0.5, 0.2362], ["N", 0.0, 0.8333, 0.2362], ["N", 1.0, 0.3333, 0.2362], ["H", 0.3333, 1.0, 0.258], ["H", 0.1667, 0.1667, 0.258], ["H", 0.3333, 0.5, 0.258], ["H", 0.5, 0.8333, 0.258], ["H", 0.6667, 0.6667, 0.258], ["H", 0.6667, 0.1667, 0.258], ["H", 0.8333, 0.5, 0.258], ["H", 0.0, 0.8333, 0.258], ["H", 1.0, 0.3333, 0.258], ["O", 0.6268, 0.2872, 0.641], ["O", 0.1378, 0.2691, 0.8132], ["O", 0.5504, 0.9761, 0.6925], ["Hf", 0.254, 0.3364, 0.7091], ["O", 0.1363, 0.8065, 0.9607], ["O", 0.2803, 0.7701, 0.693], ["Hf", 0.7837, 0.4731, 0.7198], ["Ga", 0.4616, 0.411, 0.758], ["O", 0.3012, 0.6401, 0.64], ["Hf", 0.6603, 0.1449, 0.6686], ["Hf", 0.1853, 0.0099, 0.6687], ["O", 0.0053, 0.0442, 0.9625], ["Ga", 0.6403, 0.1412, 0.9383], ["Ga", 0.4662, 0.2112, 0.72], ["O", 0.322, 0.6587, 0.9626], ["O", 0.7547, 0.0118, 0.854], ["O", 0.533, 0.1159, 0.8627], ["Ga", 0.7111, 0.6283, 0.8828], ["Hf", 0.1575, 0.1909, 0.7752], ["Hf", 0.0427, 0.8228, 0.768], ["O", 0.0356, 0.83, 0.6905], ["O", 0.4055, 0.9493, 0.8037], ["O", 0.7407, 0.6169, 0.6966], ["Ga", 0.3459, 0.5143, 0.9495], ["O", 0.3656, 0.3508, 0.7908], ["Hf", 0.3647, 0.1156, 0.8819], ["O", 0.3503, 0.2855, 0.9039], ["O", 0.8657, 0.3735, 0.7407], ["O", 0.8317, 0.6717, 0.6401], ["O", 0.0859, 0.1263, 0.861], ["O", 0.848, 0.1775, 0.6927], ["Hf", 0.7097, 0.1409, 0.8757], ["O", 0.3132, 0.2358, 0.7412], ["Ga", 0.3145, 0.3253, 0.8297], ["O", 0.4821, 0.796, 0.8606], ["O", 0.4012, 0.5116, 0.7362], ["O", 0.6534, 0.002, 0.9102], ["O", 0.4225, 0.3301, 0.6914], ["O", 0.6384, 0.8651, 0.7999], ["O", 0.0079, 0.5205, 0.6391], ["O", 0.1041, 0.3083, 0.64], ["O", 0.9398, 0.0072, 0.9108], ["O", 0.1825, 0.0203, 0.9086], ["O", 0.9053, 0.7201, 0.8735], ["O", 0.6411, 0.4839, 0.9064], ["Hf", 0.9917, 0.3647, 0.9289], ["Hf", 0.8869, 0.2146, 0.7341], ["Ga", 0.2883, 0.4103, 0.8894], ["O", 0.5998, 0.3906, 0.7427], ["O", 0.7463, 0.0384, 0.7517], ["O", 0.1172, 0.2989, 0.9084], ["Hf", 0.0172, 0.9378, 0.879], ["O", 0.0888, 0.5412, 0.9092], ["Ga", 0.4891, 0.3236, 0.656], ["O", 0.8702, 0.262, 0.8439], ["O", 0.1773, 0.3523, 0.9597], ["O", 0.5069, 0.1712, 0.9155], ["O", 0.2027, 0.9379, 0.8612], ["O", 0.1198, 0.1425, 0.6879], ["O", 0.5157, 0.6969, 0.6885], ["O", 0.6932, 0.1846, 0.7932], ["Ga", 0.0993, 0.7191, 0.7114], ["Hf", 0.1918, 0.6977, 0.9368], ["O", 0.8043, 0.1322, 0.6402], ["O", 0.4618, 0.8251, 0.7451], ["Hf", 0.2633, 0.9789, 0.8201], ["O", 0.9244, 0.6627, 0.7393], ["O", 0.9668, 0.9285, 0.744], ["O", 0.6457, 0.2798, 0.697], ["O", 0.0241, 0.0104, 0.6387], ["Ga", 0.3834, 0.9158, 0.7216], ["O", 0.3226, 0.1968, 0.9588], ["Hf", 0.5591, 0.0021, 0.776], ["O", 0.8026, 0.2733, 0.9097], ["Hf", 0.1532, 0.154, 0.9323], ["O", 0.5236, 0.9999, 0.9615], ["O", 0.652, 0.3121, 0.96], ["O", 0.8332, 0.1621, 0.957], ["Hf", 0.65, 0.8078, 0.8429], ["O", 0.3519, 0.4613, 0.8543], ["O", 0.1822, 0.4476, 0.6913], ["Ga", 0.7933, 0.3235, 0.8168], ["O", 0.5023, 0.9855, 0.6405], ["O", 0.1807, 0.0274, 0.7854], ["O", 0.0807, 0.789, 0.8101], ["O", 0.823, 0.8918, 0.6815], ["O", 0.3383, 0.0499, 0.6967], ["Hf", 0.7885, 0.8906, 0.7716], ["O", 0.6913, 0.836, 0.9584], ["Hf", 0.4425, 0.8058, 0.6655], ["Hf", 0.9507, 0.1168, 0.8331], ["O", 0.8291, 0.4964, 0.8196], ["O", 0.0868, 0.2616, 0.7413], ["O", 0.8462, 0.7544, 0.7888], ["O", 0.9665, 0.5641, 0.6909], ["O", 0.3834, 0.5717, 0.9121], ["O", 0.673, 0.6313, 0.8417], ["Hf", 0.8741, 0.6889, 0.8281], ["O", 0.6698, 0.7675, 0.888], ["O", 0.3411, 0.8205, 0.9112], ["O", 0.9469, 0.0703, 0.7898], ["O", 0.4846, 0.0791, 0.7444], ["O", 0.3292, 0.1667, 0.6402], ["Hf", 0.9411, 0.093, 0.6651], ["O", 0.1979, 0.8277, 0.7423], ["O", 0.0156, 0.4978, 0.9611], ["O", 0.3504, 0.1834, 0.8397], ["O", 0.6115, 0.7995, 0.6386], ["O", 0.6941, 0.7604, 0.7381], ["O", 0.1453, 0.8334, 0.6413], ["Ga", 0.8643, 0.8019, 0.7135], ["Hf", 0.6714, 0.6878, 0.6642], ["Ga", 0.9836, 0.6681, 0.6573], ["O", 0.5327, 0.4992, 0.641], ["Ga", 0.8246, 0.9916, 0.9411], ["O", 0.4902, 0.4885, 0.9613], ["Hf", 0.5008, 0.794, 0.9014], ["Ga", 0.5104, 0.7037, 0.7287], ["O", 0.891, 0.899, 0.8392], ["Hf", 0.5198, 0.344, 0.934], ["Ga", 0.1393, 0.4792, 0.6559]]}, "structure_after_r2scan": {"lattice_angstrom": [[9.567, 5.524, 0.0], [-9.567, 5.524, 0.0], [0.0, 0.0, 46.702]], "sites_fractional": [["Ga", 0.9987, 0.4997, 0.5998], ["Ga", 0.1667, 0.8333, 0.6013], ["Ga", 0.0021, 0.9971, 0.5999], ["Ga", 0.1586, 0.3264, 0.6018], ["Ga", 0.3288, 0.6623, 0.6004], ["Ga", 0.3314, 0.1661, 0.6003], ["Ga", 0.5028, 0.5011, 0.6013], ["Ga", 0.6608, 0.8323, 0.6002], ["Ga", 0.4994, 0.9987, 0.6013], ["Ga", 0.6633, 0.3274, 0.6015], ["Ga", 0.8326, 0.6667, 0.6003], ["Ga", 0.8309, 0.1631, 0.6008], ["N", 0.1657, 0.6673, 0.5865], ["N", 0.3331, 0.9997, 0.5876], ["N", 0.1662, 0.1666, 0.5866], ["N", 0.3312, 0.4948, 0.5885], ["N", 0.4942, 0.8303, 0.5866], ["N", 0.4997, 0.333, 0.5874], ["N", 0.6664, 0.6674, 0.587], ["N", 0.8326, 0.9967, 0.5875], ["N", 0.6655, 0.1639, 0.587], ["N", 0.8289, 0.4967, 0.5878], ["N", 0.0001, 0.8308, 0.5865], ["N", 0.9953, 0.3314, 0.5867], ["Ga", 0.1669, 0.6674, 0.5451], ["Ga", 0.3333, 0.9997, 0.5456], ["Ga", 0.1669, 0.1673, 0.5451], ["Ga", 0.333, 0.4989, 0.5459], ["Ga", 0.499, 0.8331, 0.5451], ["Ga", 0.5002, 0.3335, 0.5455], ["Ga", 0.6667, 0.6668, 0.5452], ["Ga", 0.8333, 0.9996, 0.5454], ["Ga", 0.6666, 0.1664, 0.5453], ["Ga", 0.8325, 0.4993, 0.5455], ["Ga", 0.0003, 0.8331, 0.545], ["Ga", 0.9994, 0.333, 0.5452], ["N", 0.0, 0.5, 0.5315], ["N", 0.1667, 0.8333, 0.5315], ["N", 0.0, 0.0, 0.5315], ["N", 0.1667, 0.3333, 0.5315], ["N", 0.3333, 0.6667, 0.5315], ["N", 0.3333, 0.1667, 0.5315], ["N", 0.5, 0.5, 0.5315], ["N", 0.6667, 0.8333, 0.5315], ["N", 0.5, 0.0, 0.5315], ["N", 0.6667, 0.3333, 0.5315], ["N", 0.8333, 0.6667, 0.5315], ["N", 0.8333, 0.1667, 0.5315], ["Ga", 0.0, 0.5, 0.4896], ["Ga", 0.1667, 0.8333, 0.4896], ["Ga", 0.0, 0.0, 0.4896], ["Ga", 0.1667, 0.3333, 0.4896], ["Ga", 0.3333, 0.6667, 0.4896], ["Ga", 0.3333, 0.1667, 0.4896], ["Ga", 0.5, 0.5, 0.4896], ["Ga", 0.6667, 0.8333, 0.4896], ["Ga", 0.5, 0.0, 0.4896], ["Ga", 0.6667, 0.3333, 0.4896], ["Ga", 0.8333, 0.6667, 0.4896], ["Ga", 0.8333, 0.1667, 0.4896], ["N", 0.1667, 0.6667, 0.4758], ["N", 0.3333, 1.0, 0.4758], ["N", 0.1667, 0.1667, 0.4758], ["N", 0.3333, 0.5, 0.4758], ["N", 0.5, 0.8333, 0.4758], ["N", 0.5, 0.3333, 0.4758], ["N", 0.6667, 0.6667, 0.4758], ["N", 0.8333, 1.0, 0.4758], ["N", 0.6667, 0.1667, 0.4758], ["N", 0.8333, 0.5, 0.4758], ["N", 0.0, 0.8333, 0.4758], ["N", 1.0, 0.3333, 0.4758], ["Ga", 0.1667, 0.6667, 0.4339], ["Ga", 0.3333, 1.0, 0.4339], ["Ga", 0.1667, 0.1667, 0.4339], ["Ga", 0.3333, 0.5, 0.4339], ["Ga", 0.5, 0.8333, 0.4339], ["Ga", 0.5, 0.3333, 0.4339], ["Ga", 0.6667, 0.6667, 0.4339], ["Ga", 0.8333, 1.0, 0.4339], ["Ga", 0.6667, 0.1667, 0.4339], ["Ga", 0.8333, 0.5, 0.4339], ["Ga", 0.0, 0.8333, 0.4339], ["Ga", 1.0, 0.3333, 0.4339], ["N", 0.0, 0.5, 0.4202], ["N", 0.1667, 0.8333, 0.4202], ["N", 0.0, 0.0, 0.4202], ["N", 0.1667, 0.3333, 0.4202], ["N", 0.3333, 0.6667, 0.4202], ["N", 0.3333, 0.1667, 0.4202], ["N", 0.5, 0.5, 0.4202], ["N", 0.6667, 0.8333, 0.4202], ["N", 0.5, 0.0, 0.4202], ["N", 0.6667, 0.3333, 0.4202], ["N", 0.8333, 0.6667, 0.4202], ["N", 0.8333, 0.1667, 0.4202], ["Ga", 0.0, 0.5, 0.3783], ["Ga", 0.1667, 0.8333, 0.3783], ["Ga", 0.0, 0.0, 0.3783], ["Ga", 0.1667, 0.3333, 0.3783], ["Ga", 0.3333, 0.6667, 0.3783], ["Ga", 0.3333, 0.1667, 0.3783], ["Ga", 0.5, 0.5, 0.3783], ["Ga", 0.6667, 0.8333, 0.3783], ["Ga", 0.5, 0.0, 0.3783], ["Ga", 0.6667, 0.3333, 0.3783], ["Ga", 0.8333, 0.6667, 0.3783], ["Ga", 0.8333, 0.1667, 0.3783], ["N", 0.1667, 0.6667, 0.3646], ["N", 0.3333, 1.0, 0.3646], ["N", 0.1667, 0.1667, 0.3646], ["N", 0.3333, 0.5, 0.3646], ["N", 0.5, 0.8333, 0.3646], ["N", 0.5, 0.3333, 0.3646], ["N", 0.6667, 0.6667, 0.3646], ["N", 0.8333, 1.0, 0.3646], ["N", 0.6667, 0.1667, 0.3646], ["N", 0.8333, 0.5, 0.3646], ["N", 0.0, 0.8333, 0.3646], ["N", 1.0, 0.3333, 0.3646], ["H", 0.3333, 1.0, 0.3428], ["H", 0.1667, 0.1667, 0.3428], ["H", 0.3333, 0.5, 0.3428], ["H", 0.5, 0.8333, 0.3428], ["H", 0.6667, 0.6667, 0.3428], ["H", 0.6667, 0.1667, 0.3428], ["H", 0.8333, 0.5, 0.3428], ["H", 0.0, 0.8333, 0.3428], ["H", 1.0, 0.3333, 0.3428], ["Ga", 0.0053, 0.5015, 0.9996], ["Ga", 0.1674, 0.8348, 0.9986], ["Ga", 0.0019, 0.0075, 0.0006], ["Ga", 0.1675, 0.3341, 0.0001], ["Ga", 0.3348, 0.6713, 0.0026], ["Ga", 0.3339, 0.1694, 0.998], ["Ga", 0.5024, 0.4983, 0.0013], ["Ga", 0.6689, 0.8378, 0.9969], ["Ga", 0.5044, 0.0032, 0.999], ["Ga", 0.6681, 0.3308, 0.9996], ["Ga", 0.8359, 0.67, 0.0061], ["Ga", 0.8345, 0.1666, 0.9982], ["N", 0.167, 0.6692, 0.0146], ["N", 0.3342, 0.0025, 0.0123], ["N", 0.1707, 0.1706, 0.0143], ["N", 0.3359, 0.5017, 0.014], ["N", 0.5042, 0.8353, 0.0137], ["N", 0.5027, 0.3325, 0.0138], ["N", 0.6676, 0.6692, 0.0132], ["N", 0.8324, 0.0014, 0.0135], ["N", 0.6724, 0.1697, 0.014], ["N", 0.8359, 0.5016, 0.0129], ["N", 0.0019, 0.8386, 0.0134], ["N", 0.0002, 0.3322, 0.0134], ["Ga", 0.1665, 0.6672, 0.0558], ["Ga", 0.3339, 0.0009, 0.0545], ["Ga", 0.168, 0.1677, 0.0555], ["Ga", 0.333, 0.4998, 0.0557], ["Ga", 0.5014, 0.8345, 0.0552], ["Ga", 0.4998, 0.3321, 0.0553], ["Ga", 0.6653, 0.6678, 0.0558], ["Ga", 0.8325, 0.0005, 0.055], ["Ga", 0.6677, 0.1665, 0.0552], ["Ga", 0.8335, 0.4983, 0.0557], ["Ga", 0.0023, 0.8359, 0.0559], ["Ga", 0.9995, 0.3321, 0.0551], ["N", 0.0, 0.5, 0.0693], ["N", 0.1667, 0.8333, 0.0693], ["N", 0.0, 0.0, 0.0693], ["N", 0.1667, 0.3333, 0.0693], ["N", 0.3333, 0.6667, 0.0693], ["N", 0.3333, 0.1667, 0.0693], ["N", 0.5, 0.5, 0.0693], ["N", 0.6667, 0.8333, 0.0693], ["N", 0.5, 0.0, 0.0693], ["N", 0.6667, 0.3333, 0.0693], ["N", 0.8333, 0.6667, 0.0693], ["N", 0.8333, 0.1667, 0.0693], ["Ga", 0.0, 0.5, 0.1112], ["Ga", 0.1667, 0.8333, 0.1112], ["Ga", 0.0, 0.0, 0.1112], ["Ga", 0.1667, 0.3333, 0.1112], ["Ga", 0.3333, 0.6667, 0.1112], ["Ga", 0.3333, 0.1667, 0.1112], ["Ga", 0.5, 0.5, 0.1112], ["Ga", 0.6667, 0.8333, 0.1112], ["Ga", 0.5, 0.0, 0.1112], ["Ga", 0.6667, 0.3333, 0.1112], ["Ga", 0.8333, 0.6667, 0.1112], ["Ga", 0.8333, 0.1667, 0.1112], ["N", 0.1667, 0.6667, 0.1249], ["N", 0.3333, 1.0, 0.1249], ["N", 0.1667, 0.1667, 0.1249], ["N", 0.3333, 0.5, 0.1249], ["N", 0.5, 0.8333, 0.1249], ["N", 0.5, 0.3333, 0.1249], ["N", 0.6667, 0.6667, 0.1249], ["N", 0.8333, 1.0, 0.1249], ["N", 0.6667, 0.1667, 0.1249], ["N", 0.8333, 0.5, 0.1249], ["N", 0.0, 0.8333, 0.1249], ["N", 1.0, 0.3333, 0.1249], ["Ga", 0.1667, 0.6667, 0.1668], ["Ga", 0.3333, 1.0, 0.1668], ["Ga", 0.1667, 0.1667, 0.1668], ["Ga", 0.3333, 0.5, 0.1668], ["Ga", 0.5, 0.8333, 0.1668], ["Ga", 0.5, 0.3333, 0.1668], ["Ga", 0.6667, 0.6667, 0.1668], ["Ga", 0.8333, 1.0, 0.1668], ["Ga", 0.6667, 0.1667, 0.1668], ["Ga", 0.8333, 0.5, 0.1668], ["Ga", 0.0, 0.8333, 0.1668], ["Ga", 1.0, 0.3333, 0.1668], ["N", 0.0, 0.5, 0.1805], ["N", 0.1667, 0.8333, 0.1805], ["N", 0.0, 0.0, 0.1805], ["N", 0.1667, 0.3333, 0.1805], ["N", 0.3333, 0.6667, 0.1805], ["N", 0.3333, 0.1667, 0.1805], ["N", 0.5, 0.5, 0.1805], ["N", 0.6667, 0.8333, 0.1805], ["N", 0.5, 0.0, 0.1805], ["N", 0.6667, 0.3333, 0.1805], ["N", 0.8333, 0.6667, 0.1805], ["N", 0.8333, 0.1667, 0.1805], ["Ga", 0.0, 0.5, 0.2224], ["Ga", 0.1667, 0.8333, 0.2224], ["Ga", 0.0, 0.0, 0.2224], ["Ga", 0.1667, 0.3333, 0.2224], ["Ga", 0.3333, 0.6667, 0.2224], ["Ga", 0.3333, 0.1667, 0.2224], ["Ga", 0.5, 0.5, 0.2224], ["Ga", 0.6667, 0.8333, 0.2224], ["Ga", 0.5, 0.0, 0.2224], ["Ga", 0.6667, 0.3333, 0.2224], ["Ga", 0.8333, 0.6667, 0.2224], ["Ga", 0.8333, 0.1667, 0.2224], ["N", 0.1667, 0.6667, 0.2362], ["N", 0.3333, 1.0, 0.2362], ["N", 0.1667, 0.1667, 0.2362], ["N", 0.3333, 0.5, 0.2362], ["N", 0.5, 0.8333, 0.2362], ["N", 0.5, 0.3333, 0.2362], ["N", 0.6667, 0.6667, 0.2362], ["N", 0.8333, 1.0, 0.2362], ["N", 0.6667, 0.1667, 0.2362], ["N", 0.8333, 0.5, 0.2362], ["N", 0.0, 0.8333, 0.2362], ["N", 1.0, 0.3333, 0.2362], ["H", 0.3333, 1.0, 0.258], ["H", 0.1667, 0.1667, 0.258], ["H", 0.3333, 0.5, 0.258], ["H", 0.5, 0.8333, 0.258], ["H", 0.6667, 0.6667, 0.258], ["H", 0.6667, 0.1667, 0.258], ["H", 0.8333, 0.5, 0.258], ["H", 0.0, 0.8333, 0.258], ["H", 1.0, 0.3333, 0.258], ["O", 0.6349, 0.2919, 0.6411], ["O", 0.1549, 0.2735, 0.8144], ["O", 0.5638, 0.9829, 0.6926], ["Hf", 0.2666, 0.3445, 0.7096], ["O", 0.141, 0.8063, 0.9606], ["O", 0.2936, 0.7773, 0.6933], ["Hf", 0.7974, 0.4811, 0.72], ["Ga", 0.4759, 0.4193, 0.758], ["O", 0.3103, 0.6465, 0.6403], ["Hf", 0.6726, 0.1517, 0.6691], ["Hf", 0.1975, 0.018, 0.6692], ["O", 0.0081, 0.0457, 0.9626], ["Ga", 0.6479, 0.1452, 0.9384], ["Ga", 0.48, 0.2194, 0.7202], ["O", 0.3254, 0.6584, 0.9626], ["O", 0.7708, 0.0131, 0.8551], ["O", 0.5393, 0.1096, 0.8636], ["Ga", 0.7232, 0.6291, 0.8822], ["Hf", 0.1739, 0.1987, 0.7758], ["Hf", 0.0599, 0.8339, 0.7681], ["O", 0.0488, 0.8376, 0.6905], ["O", 0.4223, 0.9575, 0.8036], ["O", 0.7526, 0.6228, 0.6966], ["Ga", 0.3484, 0.5133, 0.9494], ["O", 0.3815, 0.3604, 0.791], ["Hf", 0.3744, 0.118, 0.8824], ["O", 0.3593, 0.2882, 0.9043], ["O", 0.8845, 0.3865, 0.7409], ["O", 0.8416, 0.678, 0.6402], ["O", 0.1, 0.132, 0.8624], ["O", 0.8619, 0.1864, 0.6931], ["Hf", 0.7186, 0.1389, 0.8757], ["O", 0.3288, 0.2437, 0.7414], ["Ga", 0.3331, 0.333, 0.8299], ["O", 0.4956, 0.7998, 0.8607], ["O", 0.4158, 0.5201, 0.7363], ["O", 0.6661, 0.0011, 0.911], ["O", 0.4355, 0.3373, 0.6916], ["O", 0.6558, 0.8744, 0.8002], ["O", 0.0169, 0.5265, 0.6391], ["O", 0.1121, 0.3142, 0.6402], ["O", 0.948, 0.007, 0.9111], ["O", 0.1926, 0.0229, 0.9092], ["O", 0.918, 0.7222, 0.8736], ["O", 0.6531, 0.4877, 0.9068], ["Hf", 0.9978, 0.3669, 0.9287], ["Hf", 0.9045, 0.227, 0.7343], ["Ga", 0.2961, 0.4095, 0.8894], ["O", 0.6155, 0.4006, 0.7429], ["O", 0.7658, 0.0519, 0.7522], ["O", 0.1249, 0.3017, 0.9086], ["Hf", 0.0288, 0.94, 0.8793], ["O", 0.0947, 0.5429, 0.909], ["Ga", 0.4986, 0.3296, 0.6561], ["O", 0.882, 0.2633, 0.8445], ["O", 0.1803, 0.3526, 0.96], ["O", 0.5149, 0.1745, 0.9161], ["O", 0.2143, 0.9419, 0.8614], ["O", 0.1325, 0.1499, 0.6879], ["O", 0.5281, 0.704, 0.6889], ["O", 0.7086, 0.1943, 0.7936], ["Ga", 0.1135, 0.7272, 0.7114], ["Hf", 0.1988, 0.7, 0.9363], ["O", 0.814, 0.1368, 0.6403], ["O", 0.479, 0.8349, 0.7453], ["Hf", 0.2794, 0.9848, 0.8204], ["O", 0.9377, 0.6746, 0.7387], ["O", 0.984, 0.9402, 0.7441], ["O", 0.6607, 0.2879, 0.6972], ["O", 0.0311, 0.0152, 0.6388], ["Ga", 0.3977, 0.9234, 0.722], ["O", 0.3271, 0.1986, 0.9592], ["Hf", 0.5761, 0.0119, 0.7761], ["O", 0.8094, 0.2741, 0.9092], ["Hf", 0.1577, 0.1537, 0.9326], ["O", 0.5294, 0.0045, 0.9615], ["O", 0.6591, 0.317, 0.9603], ["O", 0.8372, 0.1652, 0.957], ["Hf", 0.6631, 0.8118, 0.8431], ["O", 0.3697, 0.4668, 0.8551], ["O", 0.1934, 0.4529, 0.6913], ["Ga", 0.8123, 0.3313, 0.8173], ["O", 0.5113, 0.9904, 0.6406], ["O", 0.1991, 0.0363, 0.7858], ["O", 0.0978, 0.7966, 0.8098], ["O", 0.8357, 0.8982, 0.6821], ["O", 0.3512, 0.0577, 0.6967], ["Hf", 0.8056, 0.9011, 0.7719], ["O", 0.6943, 0.838, 0.9583], ["Hf", 0.4544, 0.8121, 0.6658], ["Hf", 0.9669, 0.1216, 0.8339], ["O", 0.8501, 0.5047, 0.82], ["O", 0.1032, 0.2712, 0.7418], ["O", 0.8642, 0.7654, 0.789], ["O", 0.9805, 0.5722, 0.6908], ["O", 0.389, 0.572, 0.9122], ["O", 0.6893, 0.6372, 0.8412], ["Hf", 0.8925, 0.6966, 0.828], ["O", 0.6798, 0.7665, 0.8883], ["O", 0.3529, 0.8215, 0.9117], ["O", 0.9644, 0.0782, 0.7904], ["O", 0.5001, 0.0884, 0.7444], ["O", 0.3377, 0.1729, 0.6402], ["Hf", 0.9521, 0.0995, 0.6657], ["O", 0.2128, 0.8356, 0.7423], ["O", 0.0211, 0.498, 0.9611], ["O", 0.3656, 0.1888, 0.8401], ["O", 0.6228, 0.8057, 0.6389], ["O", 0.7099, 0.7703, 0.7384], ["O", 0.1551, 0.8398, 0.6412], ["Ga", 0.8788, 0.8082, 0.7142], ["Hf", 0.6832, 0.6945, 0.6648], ["Ga", 0.9951, 0.6764, 0.6575], ["O", 0.5419, 0.5051, 0.641], ["Ga", 0.8248, 0.9923, 0.9398], ["O", 0.4944, 0.4899, 0.9614], ["Hf", 0.5104, 0.7917, 0.9015], ["Ga", 0.526, 0.7125, 0.729], ["O", 0.9093, 0.905, 0.8396], ["Hf", 0.5282, 0.349, 0.9341], ["Ga", 0.1482, 0.4855, 0.6563]]}, "definitions": "The barrier for holes is the channel's valence edge less the insulator's, and that for electrons is the insulator's conduction edge less the channel's. By our own rule, the glass's valence edge passes over one filled level for every 20 anions, which in oxides usually puts it 0.2 to 0.7 eV under the highest, and with nitrogen can put it further. Its conduction edge passes over up to as many empty levels that are spread over fewer than ten atoms.", "notes_on_the_results": {"known_limit": "Against 12 measured cases on GaN and SiC, ten of this method's conduction edges were within about 0.8 eV, as often high as low. MgO's was about 3 eV too low, and that of an oxide of Al and Ti 1.5 eV too high. So a change in the barrier for electrons between insulators was no better than predicting none. "}, "run_times": ["r²SCAN and HSE06 on the channel's crystal (4 atoms): 11 s on 16 vCPUs (Intel Xeon).", "melt, quench and vibrations of the glass with PET-MAD, 6 runs (112 atoms): 1,640 to 2,486 s each on 4 vCPUs (AMD EPYC).", "r²SCAN relaxation of the glass in the DFT code, 6 runs (112 atoms): 163 to 326 s each on 16 vCPUs (AMD EPYC, Intel Xeon).", "levels of the glass in the DFT code, once with HSE06 and twice with dielectric-dependent PBE0, 6 runs (112 atoms): 487 to 642 s each on 16 vCPUs (AMD EPYC).", "melt and quench of the insulator on the channel with PET-MAD, 10 runs (289 atoms): 769 to 1,496 s each on 16 vCPUs (AMD EPYC, Intel Xeon).", "r²SCAN relaxation of the stack in the DFT code, 10 runs (379 atoms): 390 to 1,091 s each on 16 vCPUs (AMD EPYC)."]}